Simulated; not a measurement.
{"formula": "ZrCrB4", "space_group": "Pbam", "property": "electric field gradients and quadrupole couplings", "method": {"name": "r²SCAN", "program": "dft", "known_error": "In our tests on 74 crystals, none a known magnet or with a U, 83 quadrupole couplings lay typically 10% from the measured ones, but small ones can be far off, and in four salts with nearly degenerate d orbitals Fe's Mössbauer splittings were mostly 1.6 to 3 times too large."}, "notes": ["The gradients are for atoms at rest. Vzz is the tensor's principal value of largest size. A coupling is the size of eQVzz/h, for the isotope's tabulated quadrupole moment Q (Stone, IAEA, INDC(NDS)-0833, 2021). A site's number counts its element's sites in the structure's order.", "The remaining notes are on the crystal's structure and ground state.", "r²SCAN can give a metal moments that are too large, or that the real one lacks, and can choose the wrong order."], "caution": "Some of these results are doubtful; see the notes after them.", "structure": {"cell": {"a": 5.832, "b": 11.272, "c": 3.305}, "sites": [["Zr", "4g", 0.1259, 0.1506, 0], ["Cr", "4g", 0.1294, 0.4145, 0], ["B", "4h", 0.0254, 0.6936, 0.5], ["B", "4h", 0.1157, 0.5476, 0.5], ["B", "4h", 0.1331, 0.9677, 0.5], ["B", "4h", 0.211, 0.8132, 0.5]], "relaxed_in": "r²SCAN", "starting_structure": "a calculated one from the Open Quantum Materials Database"}, "values": {"sites": {"Zr": {"Vzz_1e21_V_per_m2": -3.1, "asymmetry": 0.07, "isotope": "91Zr", "quadrupole_coupling_size_MHz": 13.2, "highest_NQR_line_MHz": 3.95}, "Cr": {"Vzz_1e21_V_per_m2": -1.87, "asymmetry": 0.77, "isotope": "53Cr", "quadrupole_coupling_size_MHz": 6.77, "highest_NQR_line_MHz": 3.7}, "B1": {"Vzz_1e21_V_per_m2": -0.71, "asymmetry": 0.02, "Vzz_axis": "at 16° to its shortest bond (to B)", "isotope": "11B", "quadrupole_coupling_size_MHz": 0.7, "highest_NQR_line_MHz": 0.35}, "B2": {"Vzz_1e21_V_per_m2": -0.36, "asymmetry": 0.87, "isotope": "11B", "quadrupole_coupling_size_MHz": 0.349, "highest_NQR_line_MHz": 0.196}, "B3": {"Vzz_1e21_V_per_m2": -0.75, "asymmetry": 0.28, "isotope": "11B", "quadrupole_coupling_size_MHz": 0.731, "highest_NQR_line_MHz": 0.37}, "B4": {"Vzz_1e21_V_per_m2": -0.65, "asymmetry": 0.63, "Vzz_axis": "towards a neighbouring B", "isotope": "11B", "quadrupole_coupling_size_MHz": 0.64, "highest_NQR_line_MHz": 0.341}}}, "ground_state": {"method": "r²SCAN", "program": "dft", "energy_above_hull_meV_per_atom": 0, "magnetic_order": "antiferromagnetic"}, "notes_on_the_results": {"notes": ["By Löwdin's projections, B1's p orbital along the axis of Vzz holds 0.90 electrons, and the two across it 0.86 each on average; B3's p orbital along the axis of Vzz holds 0.90 electrons, and the two across it 0.86 each on average; B4's p orbital along the axis of Vzz holds 0.89 electrons, and the two across it 0.87 each on average. These counts move charge from anions to cations, so they compare only between sites with like neighbours, and to about 0.03 electron. In our tests an imbalance of under 0.2 electron followed the gradient poorly.", "At Zr and Cr, a coarser mesh of k-points may change the gradient by up to a quarter, or by 0.04 × 10²¹ V/m² where it is small.", "The gradients are those of the magnetic state, whose order, uneven filling of the orbitals or slight distortion can give a site a gradient or an asymmetry that the structure's symmetry forbids. Where it makes a site's atoms differ, the largest is given. Vzz runs from −1.87 to −1.73 at Cr. An NQR line leaves out the hyperfine field of that order, which would split it.", "Where the asymmetry is near 1, Vzz's sign and axis say little."]}, "run_times": {"this_property": ["r²SCAN single point with electric field gradients, 2 runs (48 atoms, spin-polarised): 47 s (120 k-points) and 3.0 min (240 k-points) on 16 vCPUs.", "r²SCAN single point (48 atoms, 240 k-points, spin-polarised): 1.8 min on 16 vCPUs (AMD EPYC).", "Together these used 89 vCPU-minutes."]}}